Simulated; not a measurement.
{"formula": "Zr2Mn3", "space_group": "Fdd2", "property": "a calculation that gave no result", "of": {"calculation": "magnetocrystalline anisotropy", "settings": {"functional": "r2SCAN", "self-consistent": false}}, "method": {"name": "magnetocrystalline anisotropy, for the crystal as relaxed in r²SCAN", "program": "dft"}, "notes": ["The remaining notes are on the crystal's structure and ground state.", "r²SCAN can give a metal moments that are too large, or that the real one lacks, and can choose the wrong order.", "r²SCAN's large moments on Mn made several metals' volumes over 5% too large in our tests."], "caution": "The crystal's structure or ground state is in some doubt; see the notes after the results.", "structure": {"cell": {"a": 9.647, "b": 13.755, "c": 5.43}, "sites": [["Zr", "16b", 0.0723, 0.1953, 0], ["Mn", "8a", 0, 0, 0.1424], ["Mn", "16b", 0.0717, 0.1163, 0.5076]], "relaxed_in": "r²SCAN", "starting_structure": "a calculated one from the Alexandria database"}, "ground_state": {"method": "r²SCAN", "program": "dft", "energy_above_hull_meV_per_atom": 108, "magnetic_order": "ferrimagnetic"}, "notes_on_the_results": {"notes": ["The anisotropy is not settled, since the spins' response to spin–orbit coupling comes out unstable. An unstable response may be the method's fault, or the calculated collinear order may be no minimum.", "The remaining notes are on the crystal's structure and ground state.", "The crystal's relaxation moved far from the starting structure."]}, "run_times": {"this_calculation": ["r²SCAN single point with force-theorem magnetic anisotropy, stopped by an error, 3 runs (10 atoms, 7×7×7 k-mesh, spin-polarised): 2.1 to 3.5 min each on 16 vCPUs (Intel Xeon), summing to 7.8 min."]}}